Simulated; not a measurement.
{"formula": "MgMo3S4", "space_group": "P-1", "property": "point defect", "of": {"defect": "Br on S's site", "site": ["S", "2i", 0.2101, 0.673, 0.2027]}, "method": {"name": "HSE06 supercell at one k-point, with the atoms held where r²SCAN left them after a search in PBEsol, and corrected for its size", "program": "VASP 6.6.1, with our DFT code for the band gap and the permittivities, and pydefect 0.10.1 for the correction"}, "notes": ["Only the nearest neighbours are listed, so longer bonds may be left out.", "The remaining notes are on the crystal's structure and ground state.", "The gap in r²SCAN is typically 20 to 30% too narrow, by our tests."], "caution": "Some of these results are doubtful; see the notes after them.", "values": {"host_band_gap_eV": 1.89, "stable_charges": null, "transition_levels": [{"charges": "+1/-1", "above_valence_band_eV": null, "below_conduction_band_eV": null}]}, "structure": {"cell": {"a": 6.691, "b": 6.627, "c": 6.571, "alpha": 98.09, "beta": 90.94, "gamma": 100.07}, "sites": [["Mg", "2i", 0.1026, 0.291, -0.0169], ["Mo", "2i", 0.2359, 0.0313, 0.4164], ["Mo", "2i", 0.3962, 0.7282, 0.5411], ["Mo", "2i", 0.4562, 0.0957, 0.7694], ["S", "2i", 0.1128, 0.8767, 0.7312], ["S", "2i", 0.2101, 0.673, 0.2027], ["S", "2i", 0.2894, 0.3616, 0.636], ["S", "2i", 0.402, 0.2061, 0.1441]], "relaxed_in": "r²SCAN", "starting_structure": "a calculated one from the Materials Project"}, "ground_state": {"method": "r²SCAN", "program": "our DFT code", "energy_above_hull_meV_per_atom": 0, "magnetic_order": "none"}, "notes_on_the_results": {"notes": ["Charges from +1 to −1 were calculated, in a supercell of 48 atoms whose images lie 9.5 Å apart. There, at one mean-value k-point, away from Γ, VASP relaxed 13 defect structures with PBEsol, and then, with r²SCAN, the best at each charge that the defect held. A relaxation stops, often at its first step in the second functional, once it is predicted to gain under 4 meV more in the first or 8 meV in the second, and that gain is counted. One that runs out of steps may have up to 50 meV left. The size correction (after Kumagai and Oba) uses a static permittivity of 15 to 26 by axis. Of three sites it is on the one that is lowest at a charge of +1, by 0.14 and 0.52 eV in PBEsol. Its other charges were started only there, and on another site its levels may differ. Of the four sites that S has, only three were calculated.", "VASP then ran HSE06 on three of the defect's structures and on the perfect cell, with the atoms held. Those are the states that were stable in r²SCAN or might become so, and the hybrid hasn't tested any other charge. The valence-band top is the perfect cell's highest level, moved by r²SCAN's step from its k-point to the true top, and the gap of 1.9 eV is HSE06's by our DFT code.", "A carrier is widely spread in the hybrid. In so small a cell its exchange with itself and the size correction then make its level too deep, so that isn't settled.", "As the Fermi level rises through the gap, the defect's charge seems to go from +1 to −1. (+1/−1) isn't settled, and came out 1.79 eV above the valence-band top and 0.10 eV below the conduction-band bottom. It takes more than one electron at once, but there the charge 0 lies 0.05 eV higher, so near that a negative U isn't shown.", "Counting from the valence-band top, the study from r²SCAN's energies, in the same gap, has (+1/0) shallow, about 0.03 eV from the conduction-band bottom by a hydrogen-like model.", "At a charge of +1, it has 2 Mg at 2.58 to 3.02 Å and 3 Mo at 2.62 to 2.75 Å, where S had 2 Mg at 2.47 to 2.70 Å and 3 Mo at 2.47 to 2.56 Å. At a charge of −1, it has 2 Mg at 2.48 to 2.54 Å and 2 Mo at 2.87 to 2.93 Å, where S had 2 Mg at 2.47 to 2.70 Å and 3 Mo at 2.47 to 2.56 Å (of which 1 Mo is now 3.33 Å away), and lies 0.7 Å off the site.", "At a charge of −1 a carrier has a wide orbital, which in so small a cell gains up to 0.15 eV too much by exchange with itself, so it may be bound that much less.", "At a charge of −1 the extra electrons spread widely from each of the search's usual starting structures that settled in PBEsol, whose conduction band lies too low. A DX centre isn't ruled out.", "The remaining notes are on the crystal's structure and ground state.", "The crystal's relaxation moved far from the starting structure."], "on_the_method": {"known_error": "Twenty donors' levels were 0.13 eV from measured ones on average, but the eight deeper than 0.1 eV were 0.3 off and the worst 1.2."}}, "run_times": {"this_property": ["Our DFT code, r²SCAN single point (16 atoms, 36 k-points): 9 s on 4 vCPUs (AMD EPYC).", "Our DFT code, HSE06 single point with band energies (16 atoms, 60 k-points, bands at 10 k-points): 6.1 min on 16 vCPUs (Intel Xeon).", "Our DFT code, r²SCAN single point with band energies (16 atoms, 80 k-points, bands at 4 k-points): 5 s on 16 vCPUs (AMD EPYC).", "Our DFT code, r²SCAN DFPT Γ-point phonons, permittivity and Born charges with their ground state (16 atoms, 90 k-points, further k-points of its own for the field's response): 74 s on 16 vCPUs (AMD EPYC).", "pydefect, finite-size charge corrections, 14 runs: 2 to 4 s each on 4 vCPUs (AMD EPYC), summing to 41 s.", "Its runs, timed or not, include those on the perfect crystal, and the semilocal search for the defect's structures."]}}